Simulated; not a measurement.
{"formula": "LiCu2Se2", "space_group": "P-3m1", "property": "optical response and colour of a metal", "method": {"name": "r²SCAN", "program": "dft", "known_error": "In our tests on 21 metals, its reflectance near 633 nm missed the measured one by 4 percentage points in the median, but by 19 to 28 in copper, TiN and AuAl₂, and in an earlier test by 38 in VN."}, "notes": ["The spectrum is that of independent particles, without local fields or spin–orbit coupling. The free electrons' damping isn't calculated, but taken as 0.1 eV. The transitions between bands are smeared by 0.1 eV, and their lifetimes, which would smooth peaks and dips, are left out.", "A reflectance is a flat surface's at normal incidence, and the colour is that of its mirror reflection in daylight. They and ε are means over polarisations. The film is free-standing and has that mean ε, and the sunlight is AM1.5G. The sphere is far smaller than the wavelength, and a value for a range is a mean over photon energy. The dip is the lowest clear local minimum from 390 to 750 nm, and its place is only rough.", "r²SCAN puts the filled d bands of Cu too high, so any transitions from them begin too low, in a true metal by some tenths of an eV.", "The lowest plasmon is taken as the first energy at which ε₁ rises through zero with an ε₂ under 2, or under 5 if that zero is sharp. The strongest peak of energy loss can lie far higher."], "structure": {"cell": {"a": 3.897, "c": 6.637}, "sites": [["Li", "1a", 0, 0, 0], ["Cu", "2d", "1/3", "2/3", 0.3837], ["Se", "2d", "1/3", "2/3", 0.7542]], "relaxed_in": "r²SCAN", "starting_structure": "a calculated one from the Alexandria database"}, "values": {"unscreened_plasma_energy_of_free_electrons_eV": 3.05, "least_unscreened_plasma_energy_over_polarisations_eV": 2.43, "polarisation_of_plasmon_and_onset": "across c", "lowest_plasmon_eV": 1.85, "interband_onset_eV": null, "width_of_clear_window_above_plasmon_eV": 0.1, "reflectance_percent": {"450 nm": 15, "550 nm": 10, "633 nm": 9, "650 nm": 7}, "permittivity_at_633_nm": {"ε1": 2.6, "ε2": 0.99}, "dip_in_reflectance": {"wavelength_nm": 650, "reflectance_percent": 7}, "interband_ε2": {"0.5 eV": 30, "0.75 eV": 15, "1 eV": 9.0, "1.25 eV": 4.2, "1.5 eV": 2.2, "2 eV": 1.2, "3 eV": 1.1, "5 eV": 6.0}, "colour_CIELAB": {"L*": 39, "a*": 10, "b*": -10, "C*": 14}, "sunlight_absorbed_by_an_opaque_piece_percent": 61, "daylight_through_a_10_nm_film_percent": 86, "width_of_hyperbolic_range_eV": 0.4, "absorption_of_a_small_sphere_in_water_um2_per_um3": {"400 to 700 nm": 6.4, "700 to 1350 nm": 27}, "mean_interband_ε2_from_800_to_2500_nm": 11}, "ground_state": {"method": "r²SCAN", "program": "dft", "energy_above_hull_meV_per_atom": 11, "magnetic_order": "none"}, "notes_on_the_results": {"notes": ["The free electrons' plasma energy is 3.05 eV (3.3 across c and 2.4 along c). The plasmon is given for light polarised across c, where the crystal conducts best. With the transitions between bands, the lowest plasmon lies at 1.85 eV, where that polarisation's ε₁ rises through zero and ε₂, with the free electrons' part, is 0.48. By axis, the lowest plasmons are: 1.85 eV across c and 1.37 eV along c.", "Up to 8 eV, the mean ε₂ of the transitions between bands has local peaks of 1.7 at 2.2 eV, 1.1 at 2.9 eV and 9.1 at 5.4 eV. For light polarised across c, the ε₂ of the transitions between bands is already over 1 at 0.3 eV, the lowest energy that is looked at, so no onset is given. But it falls under 1 higher up. Counting only energies below 5 eV, it stays there longest from 2.33 eV, and that stretch ends at 2.68 eV. It stays under 1 from the plasmon up to 1.95 eV, which is a clear window of 0.10 eV, less than the transitions are smeared by.", "At 633 nm, depending on the polarisation, it reflects 6% across c and 14% along c, a contrast of 8 points.", "Between 0.5 and 5 eV, a small sphere of it in water absorbs with its most prominent peak at 1.70 eV, where its cross-section for each volume is 83 μm² per μm³ and ε is −3.0 + 1.2i for the polarisation that absorbs most. The sphere's plasmon needs ε₁ near −3.5 and a small ε₂.", "From 1.42 eV to 1.82 eV the crystal is hyperbolic: ε₁ is negative for one polarisation and positive for another, and in both larger in size than ε₂. The loss matters least at 1.76 eV, where ε is −1.8 + 0.59i across c and 3.4 + 0.29i along c. Its lower end is set by the positive ε₁, and just beyond it ε is 0.54 + 0.63i along c. Its upper end is set by the negative ε₁, and just beyond it ε is −0.41 + 0.43i across c."]}, "run_times": {"this_property": ["r²SCAN single point with independent-particle optics (5 atoms, 847 k-points, 64 bands, k·p interpolation between the k-points): 52 s on 4 vCPUs (Intel Xeon)."]}}